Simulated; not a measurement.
{"formula": "Li7O2Br3", "space_group": "I4/mmm", "property": "large polarons", "method": {"name": "r²SCAN, by Fröhlich's model and Feynman's solution of it, from the band masses, the Born charges and the vibrations at Γ", "program": "dft", "known_error": "In our tests on six simple semiconductors and halides, the electrons' coupling lay within 20% of the value that follows from measurements in five (listed by Devreese, arXiv:cond-mat/0004497) and was half of it in CuCl (whose measured phonon we took from memory), and holes, edges of d or f bands and compounds of Pb, Bi or Po weren't tested."}, "notes": ["Spin–orbit coupling is left out. Where an edge is made of the levels of Br, other than s levels, it can change that carrier's mass severalfold, and the other values change with the mass.", "Masses are in electron masses, at the polar phonons' energy from each band edge, and α is the Fröhlich coupling. The model leaves out short-range forces, which can trap a carrier whatever its α.", "Here k is in the reciprocal vectors of the cell that is given.", "The remaining notes are on the crystal's structure and ground state.", "The gap in r²SCAN is typically 20 to 30% too narrow, by our tests."], "values": {"electron_frohlich_coupling": 2.59, "electron_polaron_binding_meV": 136, "electron_polaron_mass_m_e": 0.81, "hole_frohlich_coupling": null, "hole_polaron_binding_meV": null, "hole_polaron_mass_m_e": null, "mean_longitudinal_polar_phonon_meV": 51}, "structure": {"cell": {"a": 3.931, "c": 21.619}, "sites": [["Li", "2a", 0, 0, 0], ["Li", "4e", 0, 0, 0.1785], ["Li", "8g", 0, 0.5, 0.0923], ["O", "4e", 0, 0, 0.0912], ["Br", "2b", 0, 0, 0.5], ["Br", "4e", 0, 0, 0.3119]], "relaxed_in": "r²SCAN", "starting_structure": "a calculated one from the Materials Project"}, "ground_state": {"method": "r²SCAN", "program": "dft", "energy_above_hull_meV_per_atom": 23, "magnetic_order": "none"}, "notes_on_the_results": {"notes": ["ε∞ is 3.27 and ε₀ is 12.2, and 1/ε∞ − 1/ε₀, as a mean over directions, is 0.224. The longitudinal polar modes that screen most lie between 25 and 75 meV. One mean stands for them only roughly.", "Electrons, at Γ: the conductivity mass is 0.48, and α uses ⟨√m⟩² = 0.47. Summed over the polar modes, α is 2.59, and with a mean phonon of 51 meV the length √(ħ/2mω) is 12.7 Å. The polaron is bound by 136 meV, and its mass is 0.81.", "Holes, at the zone-boundary point k = (0.5, 0, 0.5): the conductivity mass is 2.2, and α uses ⟨√m⟩² = 2.9. Summed over the polar modes, α is 6.40, and with a mean phonon of 51 meV the length √(ħ/2mω) is 5.1 Å. The polaron is bound by 367 meV, and its mass is 42. With the band's anisotropy, the coupling adds to the polaron's mass, to first order, as α = 8.91 would in a round band. By direction and band, the masses run from about 0.80 to 31 or more, so one mass stands for them only roughly. The polaron's binding and mass are unsure, since so strongly coupled a carrier may well trap itself and hop, which a large polaron's model doesn't describe. None of these numbers for the holes counts as a value, since in some directions their band turns back short of the energy at which its mass is fitted, so that the fitted masses jump from one direction to the next, and since in r²SCAN another valley at a point near k = (0.5, 0.5, 0), or a flat stretch of the band, lies within 0.05 eV of their edge, and the model leaves that out.", "Each band within 0.12 eV of an edge is calculated out to 0.4 Å⁻¹ from it, and interpolated smoothly between the calculated directions. The conductivity mass is from the carriers' mean squared speed in those bands, by Boltzmann's weights. Their kT is set to two fifths of the phonons' energy, so that a parabolic band's current would be carried at that energy.", "For the coupling and the range of masses, a band is taken as a parabola in each direction, which understates α and the polaron's mass where it flattens further out. Where it doesn't reach the phonons' energy, the parabola is fitted where it comes nearest to that, and is rough. In the coupling, a split-off band counts by its Boltzmann factor at 300 K, or is left out if it's over 0.04 eV away and flat in some direction. A polaron's mass is the conductivity mass times the factor that Feynman's whole solution gives for the ellipsoid that best fits its band."]}, "run_times": {"this_property": ["r²SCAN DFPT Γ-point phonons, permittivity and Born charges with their ground state (12 atoms, 64 k-points, further k-points of its own for the field's response): 15 s on 16 vCPUs (AMD EPYC).", "r²SCAN single point with band energies, 5 runs (12 atoms, 64 k-points): from 7 s (bands at 14 k-points) to 12 s (bands at 105 k-points) on 4 vCPUs (AMD EPYC), summing to 46 s.", "Together these used 7.1 vCPU-minutes."]}}